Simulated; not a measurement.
{"series": "Capture at the levels of O_i in β-Ga₂O₃", "what_changes": "the charge", "about": "These values are gathered from the members' own records, and the series may have further members that aren't given here. A pair of members is compared in the methods that have both. The methods disagree on it if two put it in opposite orders, each by more than any stated margin, and it's otherwise too close to tell if one is within that margin. Signs are counted likewise. A percentage is null where the mean size is within the margin. Agreement between methods doesn't show that they're right.", "quantities": [{"quantity": "the level above the valence band, in eV", "methods_and_checks": ["DFT, in supercells of 120 to 224 sites, with the screened hybrid HSE06, r²SCAN with 1/ε∞ of exact exchange (DD-r²SCAN), the middle-range hybrid HISS and plain r²SCAN. Each has its own band edges and its own curves, along the line between the two charges' minima. A small v is a vacancy. HSE06's levels passed their lab check, missing 55 measured ones, mostly in Si, Ge and GaN, by 0.13 eV on average (10% of the gap), while HISS's and r²SCAN's failed it. HSE06's differences within a host missed by 0.14 eV, nearly their own mean size, its only three in oxides were about 0.4 eV too shallow, and no gate oxide or silicon nitride was checked."], "members": [{"member": "(+1/0)", "HSE06": 1.46, "DD-r²SCAN": 2.12, "HISS": 1.99, "r²SCAN": 0.64}, {"member": "(0/-1)", "note": "-1 is never the stable charge. Its own record has further notes.", "HSE06": 3.52, "DD-r²SCAN": 4.12, "HISS": 4.32, "r²SCAN": 2.37}, {"member": "(-1/-2)", "note": "-1 is never the stable charge. Its own record has further notes.", "HSE06": 3.08, "r²SCAN": 2.27}], "agreement": {"margin": 0.03, "all methods": {"on_each_member's_sign": {"agree": 3, "disagree": 0}, "on_each_pair's_order": {"agree": 3, "disagree": 0}}, "r²SCAN against HSE06": {"on_each_member's_sign": {"agree": 3, "disagree": 0}, "on_each_pair's_order": {"agree": 3, "disagree": 0}, "mean_difference": -0.927, "mean_absolute_difference_as_percent_of_the_mean_size": 34.5, "mean_absolute_difference_in_changes_between_members_as_percent_of_their_mean_size": 16.5}, "DD-r²SCAN against HSE06": {"on_each_member's_sign": {"disagree": 0}, "on_each_pair's_order": {"disagree": 0}, "mean_difference": 0.63, "mean_absolute_difference_as_percent_of_the_mean_size": 25.3}, "HISS against HSE06": {"on_each_member's_sign": {"disagree": 0}, "on_each_pair's_order": {"disagree": 0}, "mean_difference": 0.665, "mean_absolute_difference_as_percent_of_the_mean_size": 26.7, "mean_absolute_difference_in_changes_between_members_as_percent_of_their_mean_size": 13.1}}}, {"quantity": "the mean of the two charges' relaxation energies, in eV", "methods_and_checks": ["DFT, in supercells of 120 to 224 sites, with the screened hybrid HSE06, r²SCAN with 1/ε∞ of exact exchange (DD-r²SCAN), the middle-range hybrid HISS and plain r²SCAN. Each has its own band edges and its own curves, along the line between the two charges' minima. A small v is a vacancy. These missed their lab check: 20 in HSE06, mostly in GaN, were too large by 0.17 eV on average (53% of their mean), as an offset and not a factor, though changes within a host were good to 28%."], "members": [{"member": "(+1/0)", "note": "r²SCAN's rests on an extended curve.", "HSE06": 1.61, "DD-r²SCAN": 1.72, "HISS": 1.79, "r²SCAN": 1.36}, {"member": "(0/-1)", "note": "-1 is never the stable charge. Its own record has further notes. HSE06's, DD-r²SCAN's, HISS's and r²SCAN's rest on an extended curve.", "DD-r²SCAN": 4.05, "HISS": 4.4}, {"member": "(-1/-2)", "note": "-1 is never the stable charge. Its own record has further notes.", "HSE06": 2.06, "r²SCAN": 1.75}]}, {"quantity": "the classical barrier to capturing an electron, in eV, where the level is in the gap and the curves give one under 2.5", "methods_and_checks": ["DFT, in supercells of 120 to 224 sites, with the screened hybrid HSE06, r²SCAN with 1/ε∞ of exact exchange (DD-r²SCAN), the middle-range hybrid HISS and plain r²SCAN. Each has its own band edges and its own curves, along the line between the two charges' minima. A small v is a vacancy. These missed their lab check: half of 16 in HSE06 were 0.12 to 2.3 eV where the measured activation energy is under 0.09, so a high one doesn't show that the real capture is slow."], "members": [{"member": "(+1/0)"}, {"member": "(0/-1)", "note": "-1 is never the stable charge. Its own record has further notes. HSE06's and r²SCAN's rest on an extended curve."}, {"member": "(-1/-2)", "note": "-1 is never the stable charge. Its own record has further notes."}]}, {"quantity": "the classical barrier to capturing a hole, in eV, where the level is in the gap and the curves give one under 2.5", "methods_and_checks": ["DFT, in supercells of 120 to 224 sites, with the screened hybrid HSE06, r²SCAN with 1/ε∞ of exact exchange (DD-r²SCAN), the middle-range hybrid HISS and plain r²SCAN. Each has its own band edges and its own curves, along the line between the two charges' minima. A small v is a vacancy. These missed their lab check: half of 16 in HSE06 were 0.12 to 2.3 eV where the measured activation energy is under 0.09, so a high one doesn't show that the real capture is slow."], "members": [{"member": "(+1/0)", "note": "DD-r²SCAN's, HISS's and r²SCAN's rest on an extended curve.", "HSE06": 0.0, "DD-r²SCAN": 0.05, "HISS": 0.02, "r²SCAN": 0.08}, {"member": "(0/-1)", "note": "-1 is never the stable charge. Its own record has further notes.", "r²SCAN": 0.02}, {"member": "(-1/-2)", "note": "-1 is never the stable charge. Its own record has further notes. HSE06's is 0.2 to 0.5, by where the extension begins. r²SCAN's rests on an extended curve. In HSE06 the range of the hole's barrier includes an extension from a point at which two orbitals seem to mix, which tends to be too high.", "r²SCAN": 0.08}]}]}